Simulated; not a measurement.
{"reaction": "Zr(nBu)(NMe2)3 → Zr(NMe2)3 + nBu", "what": "Loss of nBu from butyltris(dimethylamido)zirconium as a radical, in the gas", "ligands": {"nBu": "butyl", "NMe2": "dimethylamido"}, "about": "Each species is calculated as one uncharged molecule in vacuum, in its lowest form found, whatever its form in a real solid, liquid or vapour. Molecules are chosen to fill series, and some have never been made.", "series": ["Loss of nBu from M(nBu)(NMe2)3 as a radical, in the gas", "Loss of X from Zr(NMe2)3X as a radical, in the gas"], "method": {"program": "The DFT code, in Gaussian basis sets, with all electrons and scalar relativity (X2C).", "structures": "Shapes, conformers and spins were searched with the learned potential OrbMol-v2. The lowest few of each spin were then relaxed in PBE0-D3(BJ), which also gave the harmonic vibrations. That used x2c-TZVPPall on C and H, and the energies' basis on other atoms.", "energies": "Single points on those structures, each with a search for lower electronic states, in x2c-TZVPPall (quadruple zeta from K on) with added diffuse functions, and with no counterpoise correction. Open shells are unrestricted, and so is a singlet where that lowers it. Each species has the spin that is lowest in ωB97M-V, which is the main method. ωB97M(2) is a double hybrid. Its second-order term can fail badly for a partly filled d shell, above all in the first row.", "CCSD(T)": "On restricted Hartree–Fock orbitals, in x2c-TZVPPall, plus MP2's change on going to x2c-QZVPPall with added diffuse functions. Hf to Hg instead have cc-pwCVTZ-PP and cc-pwCVQZ-PP, with core potentials. The valence is correlated, with any shells just under it, and the rest is frozen. It isn't extrapolated to a complete basis.", "thermal_terms": "An ideal gas at 1 bar, of rigid rotors with PBE0-D3(BJ)'s unscaled harmonic vibrations. The entropy of modes under about 100 cm⁻¹ is damped by Grimme's formula. Only one conformer counts, so entropies and free energies of floppy molecules are rough. All the methods share these terms, and the spin–orbit shift.", "charges_and_bond_orders": "Intrinsic charges and spin populations come from the DFT code's own form of intrinsic atomic orbitals, and bond orders are Wiberg–Mayer indices in similar orbitals.", "spin_orbit_coupling": "Its shift is that of self-consistent two-component PBE0, in a triple-zeta basis with spin–orbit core potentials on heavy atoms. A light degenerate radical has its first-order lowering instead, and a free F, Cl or Br atom has its hydride's shift plus that lowering (an atom's from the DFT code's built-in PBE atom)."}, "check_against_measurements": "This reaction counts as unchecked, as the check had too few cases like it. On 30 measured transition metals' bond enthalpies (nearly all to F, Cl or methyl, and none of them to Zr or Hf), ωB97M-V is off by a mean of 18 kJ/mol (4.8%), and passes the marks that were set beforehand.", "check_of_the_search": "Of 139 random reactions that were searched again, with 2.5 times the effort and other random starts, 0 of 263 species and 2 of 32 saddles came out over 4 kJ/mol lower. The largest fall in a barrier was 41 kJ/mol (13%). The reaction enthalpies moved by a mean of 0.1 kJ/mol (0.04%). That leaves out 1 whose repeat hadn't ended.", "products_less_reactants": {"enthalpy_at_298_K_kJ_per_mol": {"ωB97M-V": 296.3, "PBE0-D3(BJ)": 278.6, "r²SCAN-D4": 264.1, "ωB97M(2)": 294.2, "CCSD(T)": 292.9}, "agreement": "The 5 values agree on its sign. They span 32 kJ/mol, or 11% of ωB97M-V's.", "its_parts_kJ_per_mol": {"ωB97M-V electronic energy": 304.6, "spin–orbit shift": 0.0, "PBE0-D3(BJ) zero-point energy": -10.1, "heating to 298 K": 1.8}, "PBE0-D3(BJ)_entropy_at_298_K_J_per_mol_K": 196, "ωB97M-V_Gibbs_energy_at_1_bar_kJ_per_mol": {"298 K": 238, "500 K": 196, "700 K": 155}, "D3(BJ)_dispersion's_part_of_PBE0's_value_kJ_per_mol": 25.5}, "the_broken_bond_in_PBE0-D3(BJ)": {"ligand": "nBu", "distances_Å": {"Zr–C": 2.271}, "bond_order": 0.77, "relaxed_force_constant_N_per_m": 157, "ligand's_intrinsic_charge_e": -0.44, "ligand's_Bader_charge_e": -0.58, "electronic_energy_to_part_the_unrelaxed_fragments_kJ_per_mol": 338, "their_relaxation_afterwards_kJ_per_mol": {"the rest": -11, "the ligand": -40}}, "ceilings_on_the_rate": {"method": "A rough ceiling, as no path was searched: the equilibrium constant, times the rate at which the two products would rejoin if every collision of hard spheres 5 Å across did so, and at most kT/h. A barrier to rejoining, a change of spin or the need to line up makes the real rate lower, perhaps by powers of ten. It's the forward rate alone, in the high-pressure limit, so a small molecule at a reactor's pressure can be far slower, and a surface far faster. The rates aren't checked against measurements, and an error of 10 kJ/mol changes one 8-fold at 300 °C. The methods share their entropies, whose error can be tenfold too, and isn't in the spread.", "200 °C": {"log10_of_the_rate_per_s": {"ωB97M-V": -12.5, "PBE0-D3(BJ)": -10.5, "r²SCAN-D4": -8.9, "ωB97M(2)": -12.3, "CCSD(T)": -12.1}, "spread_across_methods_in_powers_of_ten": 3.6, "in_ωB97M-V": {"set_by": "the products' parting", "ΔH_kJ_per_mol": 295, "log10_of_the_prefactor_of_exp(−ΔH/RT)_per_s": 20.1}}, "300 °C": {"log10_of_the_rate_per_s": {"ωB97M-V": -6.8, "PBE0-D3(BJ)": -5.2, "r²SCAN-D4": -3.8, "ωB97M(2)": -6.6, "CCSD(T)": -6.5}, "spread_across_methods_in_powers_of_ten": 2.9, "in_ωB97M-V": {"set_by": "the products' parting", "ΔH_kJ_per_mol": 294, "log10_of_the_prefactor_of_exp(−ΔH/RT)_per_s": 20.0}}, "400 °C": {"log10_of_the_rate_per_s": {"ωB97M-V": -2.8, "PBE0-D3(BJ)": -1.4, "r²SCAN-D4": -0.2, "ωB97M(2)": -2.6, "CCSD(T)": -2.5}, "spread_across_methods_in_powers_of_ten": 2.5, "in_ωB97M-V": {"set_by": "the products' parting", "ΔH_kJ_per_mol": 293, "log10_of_the_prefactor_of_exp(−ΔH/RT)_per_s": 20.0}}}, "species": [{"species": "Zr(nBu)(NMe2)3", "name": "butyltris(dimethylamido)zirconium", "formula": "C10H27N3Zr", "spin": "singlet", "starts_relaxed": {"by the learned potential": 60, "by DFT, until clearly higher": 2}, "in_PBE0-D3(BJ)": {"bonds_to_the_centre": [{"ligand": "nBu", "count": 1, "distances_Å": {"Zr–C": 2.271}, "bond_order": 0.77, "relaxed_force_constant_N_per_m": 157, "ligand's_intrinsic_charge_e": -0.44}, {"ligand": "NMe2", "count": 3, "distances_Å": {"Zr–N": 2.036}, "bond_order": 1.0, "relaxed_force_constant_N_per_m": 288, "ligand's_intrinsic_charge_e": -0.3}], "angles_degrees": {"C–Zr–N": [104, 106, 107], "N–Zr–N": [113]}, "centre's_charge_e": {"intrinsic": 1.35, "Bader": 2.32}, "dipole_moment_D": 1.47, "highest_filled_level_eV": -5.87, "orbital_gap_eV": 5.56, "zero_point_energy_kJ_per_mol": 956.1, "entropy_at_298_K_J_per_mol_K": 648, "strongest_harmonic_infrared_bands_[cm⁻¹,km/mol]": [[979, 351], [1219, 140], [1292, 163], [2967, 583], [3005, 260]], "atoms_Å": "Zr 0.000 0.000 0.000; C -4.981 0.979 0.376; C -3.554 1.141 -0.115; C -3.111 0.026 -1.051; C -1.670 0.171 -1.530; H -5.277 1.795 1.039; H -5.101 0.043 0.928; H -5.684 0.957 -0.460; H -3.446 2.100 -0.634; H -2.870 1.195 0.741; H -3.812 -0.002 -1.897; H -3.243 -0.935 -0.538; H -1.551 1.133 -2.052; H -1.453 -0.594 -2.291; C 1.824 -1.085 -2.023; N 1.700 0.032 -1.119; C 2.778 0.973 -1.243; H 1.839 -0.765 -3.075; H 2.739 -1.668 -1.839; H 0.977 -1.775 -1.915; H 2.842 1.391 -2.258; H 3.751 0.510 -1.022; H 2.645 1.804 -0.546; C -0.499 1.767 2.618; N -0.166 1.614 1.230; C -0.054 2.876 0.539; H 0.261 2.350 3.158; H -0.572 0.793 3.107; H -1.460 2.285 2.753; H 0.172 2.723 -0.525; H 0.749 3.504 0.951; H -0.988 3.453 0.583; C 0.420 -3.017 0.971; N -0.297 -1.771 0.962; C -1.494 -1.810 1.766; H -0.193 -3.844 0.584; H 1.319 -2.949 0.355; H 0.736 -3.296 1.986; H -2.027 -0.851 1.728; H -2.200 -2.577 1.420; H -1.274 -2.013 2.825"}}, {"species": "Zr(NMe2)3", "name": "tris(dimethylamido)zirconium", "formula": "C6H18N3Zr", "spin": "doublet", "⟨S²⟩_in_ωB97M-V": 0.752, "starts_relaxed": {"by the learned potential": 32, "by DFT, until clearly higher": 1}, "in_PBE0-D3(BJ)": {"bonds_to_the_centre": [{"ligand": "NMe2", "count": 3, "distances_Å": {"Zr–N": 2.038}, "bond_order": 1.01, "relaxed_force_constant_N_per_m": 280, "ligand's_intrinsic_charge_e": -0.32}], "angles_degrees": {"N–Zr–N": [120]}, "centre's_charge_e": {"intrinsic": 0.97, "Bader": 1.82}, "centre's_intrinsic_spin_population": 1.06, "dipole_moment_D": 0.15, "highest_filled_level_eV": -3.89, "orbital_gap_eV": 3.01, "zero_point_energy_kJ_per_mol": 639.4, "entropy_at_298_K_J_per_mol_K": 526, "strongest_harmonic_infrared_bands_[cm⁻¹,km/mol]": [[549, 135], [982, 383], [1288, 153], [2968, 727], [3006, 228]], "atoms_Å": "Zr 0.000 0.000 0.000; C 1.768 2.464 -0.883; N 0.737 1.900 -0.054; C 0.171 2.877 0.843; H 2.158 1.722 -1.584; H 1.389 3.305 -1.481; H 2.613 2.841 -0.289; H 0.935 3.313 1.503; H -0.584 2.424 1.495; H -0.311 3.705 0.303; C -2.217 -1.719 1.071; N -1.838 -0.353 0.808; C -2.877 0.574 1.168; H -1.401 -2.409 0.830; H -3.095 -2.025 0.484; H -2.457 -1.877 2.132; H -3.108 0.536 2.243; H -2.591 1.600 0.924; H -3.810 0.362 0.627; C 2.380 -1.300 -1.291; N 0.989 -1.499 -0.965; C 0.509 -2.780 -1.409; H 2.557 -1.315 -2.376; H 3.017 -2.074 -0.840; H 2.740 -0.338 -0.911; H -0.555 -2.899 -1.192; H 0.632 -2.901 -2.495; H 1.046 -3.610 -0.926"}}, {"species": "nBu", "name": "butyl radical", "formula": "C4H9", "smiles": "[CH2]CCC", "spin": "doublet", "⟨S²⟩_in_ωB97M-V": 0.753}], "run_times": ["search over shapes, conformers and spins, with the learned potential OrbMol-v2, 3 runs (13 to 41 atoms): 29 to 968 s each on 4 vCPUs (AMD EPYC).", "PBE0-D3(BJ) relaxations and vibrations, in the DFT code, 2 runs (28 to 41 atoms): 262 to 746 s each on 16 vCPUs (AMD EPYC).", "single points in four functionals, with PBE0's charges and bond orders, in the DFT code, 2 runs (28 to 41 atoms): 202 to 340 s each on 16 vCPUs (AMD EPYC).", "PBE0-D3(BJ) relaxations and vibrations, in the DFT code (13 atoms): 25 s on 4 vCPUs (AMD EPYC).", "single points in four functionals, with PBE0's charges and bond orders, in the DFT code (13 atoms): 35 s on 4 vCPUs (AMD EPYC).", "PBE0 single points without and with spin–orbit coupling, in the DFT code (41 atoms): 31 s on 16 vCPUs (AMD EPYC).", "CCSD(T) in a triple-zeta basis, and MP2 in a quadruple-zeta one, in the DFT code, 2 runs (28 to 41 atoms): 113 to 114 s each on one H200.", "PBE0 single points without and with spin–orbit coupling, in the DFT code (28 atoms): 133 s on 8 vCPUs (AMD EPYC).", "PBE0 single points without and with spin–orbit coupling, in the DFT code (13 atoms): 21 s on 4 vCPUs (AMD EPYC).", "CCSD(T) in a triple-zeta basis, and MP2 in a quadruple-zeta one, in the DFT code (13 atoms): 103 s on 8 vCPUs (AMD EPYC).", "PBE0-D3(BJ) single points of the two unrelaxed fragments, in the DFT code (28 atoms): 23 s on 16 vCPUs (AMD EPYC)."]}